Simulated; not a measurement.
{"reaction": "TiCp(NMe2)3 → TiCpH(NMe2)2 + MeN=CH2", "what": "β-Hydride elimination from NMe2 in (cyclopentadienyl)tris(dimethylamido)titanium, in the gas", "ligands": {"Cp": "cyclopentadienyl", "NMe2": "dimethylamido"}, "about": "Each species is calculated as one uncharged molecule in vacuum, in its lowest form found, whatever its form in a real solid, liquid or vapour. Molecules are chosen to fill series, and some have never been made.", "series": ["β-Hydride elimination from NMe2 in MCp(NMe2)3, in the gas", "β-Hydride elimination from X in TiCpX3, in the gas", "β-Hydride elimination from NMe2 in Ti(NMe2)3Z, in the gas"], "method": {"program": "The DFT code, in Gaussian basis sets, with all electrons and scalar relativity (X2C).", "structures": "Shapes, conformers and spins were searched with the learned potential OrbMol-v2. The lowest few of each spin were then relaxed in PBE0-D3(BJ), which also gave the harmonic vibrations. That used x2c-TZVPPall on C and H, and the energies' basis on other atoms.", "energies": "Single points on those structures, each with a search for lower electronic states, in x2c-TZVPPall (quadruple zeta from K on) with added diffuse functions, and with no counterpoise correction. Open shells are unrestricted, and so is a singlet where that lowers it. Each species has the spin that is lowest in ωB97M-V, which is the main method. ωB97M(2) is a double hybrid.", "CCSD(T)": "On restricted Hartree–Fock orbitals, in x2c-TZVPPall, plus MP2's change on going to x2c-QZVPPall with added diffuse functions. Hf to Hg instead have cc-pwCVTZ-PP and cc-pwCVQZ-PP, with core potentials. The valence is correlated, with any shells just under it, and the rest is frozen. It isn't extrapolated to a complete basis.", "thermal_terms": "An ideal gas at 1 bar, of rigid rotors with PBE0-D3(BJ)'s unscaled harmonic vibrations. The entropy of modes under about 100 cm⁻¹ is damped by Grimme's formula. Only one conformer counts, so entropies and free energies of floppy molecules are rough. All the methods share these terms, and the spin–orbit shift.", "charges_and_bond_orders": "Intrinsic charges and spin populations come from the DFT code's own form of intrinsic atomic orbitals, and bond orders are Wiberg–Mayer indices in similar orbitals.", "spin_orbit_coupling": "Only degenerate radicals' first-order lowering is counted, from their PBE0 orbitals, or for a free atom from the DFT code's built-in PBE atom."}, "check_against_measurements": "This kind of step is unchecked, as the check had no such case. On 16 measured enthalpies of reductive elimination (of H2, CH4, SiH4 or a halogen, mostly from groups 13 and 14), ωB97M-V is off by a mean of 11 kJ/mol (3.7%), and passes the marks that were set beforehand.", "check_of_the_search": "Of 139 random reactions that were searched again, with 2.5 times the effort and other random starts, 0 of 263 species and 2 of 32 saddles came out over 4 kJ/mol lower. The largest fall in a barrier was 41 kJ/mol (13%). The reaction enthalpies moved by a mean of 0.1 kJ/mol (0.04%). That leaves out 1 whose repeat hadn't ended.", "products_less_reactants": {"enthalpy_at_298_K_kJ_per_mol": {"ωB97M-V": 162.0, "PBE0-D3(BJ)": 177.9, "r²SCAN-D4": 178.5, "ωB97M(2)": 173.7, "CCSD(T)": 171.7}, "agreement": "The 5 values agree on its sign. They span 17 kJ/mol, or 10% of ωB97M-V's.", "its_parts_kJ_per_mol": {"ωB97M-V electronic energy": 179.5, "spin–orbit shift": 0.0, "PBE0-D3(BJ) zero-point energy": -17.6, "heating to 298 K": 0.2}, "PBE0-D3(BJ)_entropy_at_298_K_J_per_mol_K": 173, "ωB97M-V_Gibbs_energy_at_1_bar_kJ_per_mol": {"298 K": 110, "500 K": 74, "700 K": 37}, "D3(BJ)_dispersion's_part_of_PBE0's_value_kJ_per_mol": 24.1}, "barrier": {"path": "One step, in the reactant's spin, in which a hydrogen moves from the ligand's β carbon to the centre, through a four-membered ring. No other mechanism was searched, and one may be faster.", "search": "It's the lowest found in 40 tries with the learned potential OrbMol-v2, refined in PBE0-D3(BJ). It was followed downhill to both sides in PBE0-D3(BJ) too.", "check_against_measurements": "This reaction counts as unchecked, as the check had too few cases like it. A check on 9 measured activation energies (of β-hydride elimination from alkyls of B, Al and Ga, and of the decay of SiH4, Si2H6 and GeH4) missed its marks, as only 5 gave a saddle in PBE0. With ωB97M-V added for such saddles, 9 of the same cases give one, and ωB97M-V is off by a mean of 10 kJ/mol (6.3%), and most on Si2H6, whose saddle lies under its products. Its changes between like molecules are 83% off, and too few are clear for a verdict.", "from_the_separate_reactants_to_the_saddle_without_tunnelling": {"enthalpy_at_298_K_kJ_per_mol": {"ωB97M-V": 206.8, "PBE0-D3(BJ)": 210.7, "r²SCAN-D4": 205.4, "ωB97M(2)": 210.4, "CCSD(T)": 208.4}, "agreement": "The 5 values agree on its sign. They span 5 kJ/mol, or 3% of ωB97M-V's.", "its_parts_kJ_per_mol": {"ωB97M-V electronic energy": 220.1, "spin–orbit shift": 0.0, "PBE0-D3(BJ) zero-point energy": -9.9, "heating to 298 K": -3.4}, "PBE0-D3(BJ)_entropy_at_298_K_J_per_mol_K": -27, "ωB97M-V_Gibbs_energy_at_1_bar_kJ_per_mol": {"298 K": 215, "500 K": 219, "700 K": 223}, "D3(BJ)_dispersion's_part_of_PBE0's_value_kJ_per_mol": -3.4}, "saddle_in_PBE0-D3(BJ)": {"imaginary_wavenumber_cm⁻¹": 180, "breaking": [{"bond": "C–H", "length_Å": 1.855, "order": 0.19}, {"bond": "Ti–N", "length_Å": 2.767, "order": 0.18}], "forming": [{"bond": "Ti–H", "length_Å": 1.761, "order": 0.57}], "moving_hydrogen's_intrinsic_charge_e": -0.25, "centre's_intrinsic_charge_e": 1.21, "atoms_Å": "Ti 0.000 0.000 0.000; C -2.074 -1.089 0.022; C -1.584 -1.181 1.342; C -1.487 0.119 1.861; C -1.935 1.021 0.867; C -2.304 0.273 -0.264; H -2.230 -1.908 -0.662; H -1.285 -2.083 1.852; H -1.132 0.377 2.846; H -1.932 2.098 0.937; H -2.662 0.673 -1.199; C -0.384 1.883 -2.319; N 0.205 0.656 -1.835; C 0.378 -0.239 -2.955; H -0.558 2.585 -1.506; H 0.267 2.370 -3.060; H -1.343 1.693 -2.828; H 0.821 -1.184 -2.649; H 1.026 0.215 -3.720; H -0.580 -0.464 -3.452; C 2.233 -1.509 -0.495; N 0.822 -1.692 -0.220; C 0.516 -3.085 -0.073; H 2.475 -0.453 -0.641; H 2.532 -2.043 -1.407; H 2.849 -1.878 0.335; H 0.818 -3.647 -0.969; H -0.549 -3.249 0.076; H 1.053 -3.529 0.778; C 1.952 2.909 -0.492; N 0.839 2.610 0.376; C 1.131 2.085 1.509; H 1.985 2.183 -1.312; H 2.915 2.890 0.033; H 1.814 3.897 -0.935; H 0.355 1.972 2.257; H 2.161 1.991 1.870; H 1.092 0.235 1.361"}}, "rates": {"method": "Transition-state theory for this one path, with no tunnelling or recrossing. It's capped where the step or its reverse would outrun the collisions of hard spheres 5 Å across. It's the forward rate alone, in the high-pressure limit, so a small molecule at a reactor's pressure can be far slower, and a surface far faster. The rates aren't checked against measurements, and an error of 10 kJ/mol changes one 8-fold at 300 °C. The methods share their entropies, whose error can be tenfold too, and isn't in the spread.", "200 °C": {"log10_of_the_rate_per_s": {"ωB97M-V": -11.1, "PBE0-D3(BJ)": -11.5, "r²SCAN-D4": -10.9, "ωB97M(2)": -11.5, "CCSD(T)": -11.3}, "spread_across_methods_in_powers_of_ten": 0.6, "in_ωB97M-V": {"set_by": "the saddle", "ΔH_kJ_per_mol": 206, "log10_of_the_prefactor_of_exp(−ΔH/RT)_per_s": 11.6}}, "300 °C": {"log10_of_the_rate_per_s": {"ωB97M-V": -7.0, "PBE0-D3(BJ)": -7.3, "r²SCAN-D4": -6.9, "ωB97M(2)": -7.3, "CCSD(T)": -7.1}, "spread_across_methods_in_powers_of_ten": 0.5, "in_ωB97M-V": {"set_by": "the saddle", "ΔH_kJ_per_mol": 206, "log10_of_the_prefactor_of_exp(−ΔH/RT)_per_s": 11.7}}, "400 °C": {"log10_of_the_rate_per_s": {"ωB97M-V": -4.1, "PBE0-D3(BJ)": -4.4, "r²SCAN-D4": -4.0, "ωB97M(2)": -4.4, "CCSD(T)": -4.2}, "spread_across_methods_in_powers_of_ten": 0.4, "in_ωB97M-V": {"set_by": "the saddle", "ΔH_kJ_per_mol": 205, "log10_of_the_prefactor_of_exp(−ΔH/RT)_per_s": 11.8}}}, "species": [{"species": "TiCp(NMe2)3", "name": "(cyclopentadienyl)tris(dimethylamido)titanium", "formula": "C11H23N3Ti", "spin": "singlet", "starts_relaxed": {"by the learned potential": 32, "by DFT, until clearly higher": 1}, "in_PBE0-D3(BJ)": {"bonds_to_the_centre": [{"ligand": "Cp", "count": 1, "binds": "by 5 of its 5 possible donor atoms", "distances_Å": {"Ti–C": [2.398, 2.406, 2.423, 2.423, 2.426]}, "sum_of_those_bonds'_orders": 0.98, "ligand's_intrinsic_charge_e": -0.41}, {"ligand": "NMe2", "count": 3, "distances_Å": {"Ti–N": 1.914}, "bond_order": 1.0, "relaxed_force_constant_N_per_m": 287, "ligand's_intrinsic_charge_e": -0.29}], "angles_degrees": {"Cp–Ti–N": [114, 116, 118], "N–Ti–N": [100, 101, 104]}, "centre's_charge_e": {"intrinsic": 1.3, "Bader": 2.04}, "dipole_moment_D": 0.3, "highest_filled_level_eV": -5.57, "orbital_gap_eV": 4.82, "zero_point_energy_kJ_per_mol": 867.5, "entropy_at_298_K_J_per_mol_K": 587, "strongest_harmonic_infrared_bands_[cm⁻¹,km/mol]": [[996, 369], [1279, 119], [2957, 392], [2966, 429], [2997, 217]], "atoms_Å": "Ti 0.000 0.000 0.000; C -2.098 -1.145 0.419; C -1.461 -0.974 1.669; C -1.380 0.403 1.929; C -1.965 1.088 0.841; C -2.418 0.129 -0.084; H -2.305 -2.081 -0.074; H -1.076 -1.761 2.299; H -0.929 0.864 2.794; H -2.033 2.160 0.737; H -2.892 0.331 -1.031; C -0.766 1.635 -2.371; N -0.024 0.522 -1.841; C 0.642 -0.191 -2.903; H -1.235 2.218 -1.578; H -0.108 2.316 -2.930; H -1.553 1.309 -3.068; H 1.196 -1.043 -2.513; H 1.346 0.462 -3.440; H -0.078 -0.566 -3.646; C 2.423 -1.590 -0.171; N 0.988 -1.649 0.016; C 0.595 -3.023 0.190; H 2.760 -0.564 -0.307; H 2.730 -2.172 -1.054; H 2.955 -2.019 0.691; H 0.855 -3.623 -0.694; H -0.474 -3.124 0.352; H 1.114 -3.481 1.046; C 1.817 2.413 0.051; N 1.304 1.229 0.683; C 1.785 1.104 2.034; H 1.484 2.471 -0.984; H 2.918 2.420 0.056; H 1.495 3.330 0.569; H 1.441 1.927 2.680; H 2.884 1.112 2.061; H 1.458 0.164 2.482"}}, {"species": "TiCpH(NMe2)2", "name": "(cyclopentadienyl)bis(dimethylamido)hydridotitanium", "formula": "C9H18N2Ti", "spin": "singlet", "starts_relaxed": {"by the learned potential": 32, "by DFT, until clearly higher": 1}, "in_PBE0-D3(BJ)": {"bonds_to_the_centre": [{"ligand": "Cp", "count": 1, "binds": "by 5 of its 5 possible donor atoms", "distances_Å": {"Ti–C": [2.349, 2.359, 2.377, 2.392, 2.393]}, "sum_of_those_bonds'_orders": 1.1, "ligand's_intrinsic_charge_e": -0.35}, {"ligand": "H", "count": 1, "distances_Å": {"Ti–H": 1.713}, "bond_order": 0.79, "relaxed_force_constant_N_per_m": 158, "ligand's_intrinsic_charge_e": -0.31}, {"ligand": "NMe2", "count": 1, "distances_Å": {"Ti–N": 1.907}, "bond_order": 1.0, "relaxed_force_constant_N_per_m": 295, "ligand's_intrinsic_charge_e": -0.28}, {"ligand": "NMe2", "count": 1, "distances_Å": {"Ti–N": 1.883}, "bond_order": 1.04, "relaxed_force_constant_N_per_m": 316, "ligand's_intrinsic_charge_e": -0.24}], "angles_degrees": {"Cp–Ti–H": [105], "Cp–Ti–N": [114, 122], "H–Ti–N": [101, 105], "N–Ti–N": [107]}, "centre's_charge_e": {"intrinsic": 1.18, "Bader": 1.94}, "dipole_moment_D": 1.6, "highest_filled_level_eV": -6.07, "orbital_gap_eV": 5.15, "zero_point_energy_kJ_per_mol": 670.7, "entropy_at_298_K_J_per_mol_K": 500, "strongest_harmonic_infrared_bands_[cm⁻¹,km/mol]": [[972, 128], [1002, 132], [1673, 262], [2971, 304], [2980, 142]], "atoms_Å": "Ti 0.000 0.000 0.000; C -2.074 1.077 0.433; C -1.131 2.067 0.112; C -0.141 2.060 1.120; C -0.496 1.083 2.075; C -1.678 0.460 1.642; H -2.934 0.801 -0.158; H -1.139 2.696 -0.764; H 0.729 2.697 1.150; H 0.072 0.817 2.952; H -2.191 -0.350 2.134; H -0.823 -1.491 0.184; C -0.997 0.253 -2.757; N 0.151 0.109 -1.898; C 1.376 0.209 -2.650; H -1.007 1.230 -3.264; H -1.002 -0.520 -3.537; H -1.926 0.148 -2.196; H 1.447 -0.585 -3.407; H 1.437 1.169 -3.184; H 2.244 0.139 -1.996; C 2.189 -1.554 0.095; N 1.728 -0.311 0.681; C 2.659 0.220 1.631; H 2.345 -2.325 0.860; H 3.133 -1.416 -0.450; H 1.449 -1.952 -0.610; H 2.832 -0.479 2.461; H 3.635 0.411 1.163; H 2.299 1.160 2.047"}}, {"species": "MeN=CH2", "name": "N-methylmethanimine", "formula": "C2H5N", "smiles": "C=NC", "spin": "singlet"}], "run_times": ["search over shapes, conformers and spins, with the learned potential OrbMol-v2, 3 runs (8 to 38 atoms): 23 to 323 s each on 4 vCPUs (AMD EPYC).", "PBE0-D3(BJ) relaxations and vibrations, in the DFT code, 2 runs (30 to 38 atoms): 193 to 361 s each on 16 vCPUs (AMD EPYC).", "single points in four functionals, with PBE0's charges and bond orders, in the DFT code, 3 runs (30 to 38 atoms): 133 to 368 s each on 16 vCPUs (AMD EPYC).", "PBE0-D3(BJ) relaxations and vibrations, in the DFT code (8 atoms): 34 s on 4 vCPUs (AMD EPYC).", "single points in four functionals, with PBE0's charges and bond orders, in the DFT code (8 atoms): 23 s on 4 vCPUs (AMD EPYC).", "CCSD(T) in a triple-zeta basis, and MP2 in a quadruple-zeta one, in the DFT code, 2 runs (30 to 38 atoms): 62 to 118 s each on one H200.", "CCSD(T) in a triple-zeta basis, and MP2 in a quadruple-zeta one, in the DFT code (8 atoms): 6 s on 8 vCPUs (AMD EPYC).", "search for the saddle point, with the learned potential OrbMol-v2 (38 atoms): 1,728 s on 4 vCPUs (AMD EPYC).", "PBE0-D3(BJ) saddle search and vibrations, in the DFT code (38 atoms): 1,298 s on 16 vCPUs (AMD EPYC).", "CCSD(T) in a triple-zeta basis, and MP2 in a quadruple-zeta one, in the DFT code (38 atoms): 169 s on one H100."]}